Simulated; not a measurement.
{"material": "amorphous SiO₂/largely crystalline HfO₂ with an oxide layer of 75% Ge and 25% Nb", "family": "dipole layers between amorphous silica and largely crystalline hafnia", "design": {"dopant": "Nb", "codopant": "Ge", "share": 75}, "added_cations_1e14_per_cm2": {"Ge": 5.44, "Nb": 1.81}, "method": "Learned potentials made this structure. NEP89 quenched the two films, and PET-MAD relaxed them, and then, with every mass set to 25 u, melted the middle of the stack at 5000 K, held it at 3200 K for 4.5 ps, cooled it to 1400 K in 9 ps and then to 100 K, and relaxed it. r²SCAN at 500 eV (PAW, Γ point, dipole correction) then relaxed it for up to 12 steps, towards 0.12 eV/Å. Atoms tagged 0 stayed where the potentials put them, and those tagged 2 moved as one body. The undoped stacks' and crystalline oxides' values were calculated beforehand in the DFT code, with the same PAW files. A threshold shift is the vacuum step of a blank, which is the same stack with a layer of HfO₂, less this stack's.", "check_against_measurements": "This method missed its check: for six elements, differences between mean shifts were 0.32 V off, where 0.25 was allowed and predicting no change gives 0.44. That supports a large change's direction, and not its size. The other quantities are unchecked. No measured shift was compared for Ge. No measured shift was compared for Nb.", "limits": "There is no silicon channel, gate metal or fixed charge, and the layer was put at the interface by hand. The potentials have no explicit long-range electrostatics. PET-MAD's energies favour large dipoles more than r²SCAN's do, so it probably exaggerates differences between layers. The slab's free faces can set its gap. The melt's height is fixed by an assumed volume for each oxide, which the added thickness mostly repeats.", "note": "This is one small glass. Its step scatters from glass to glass by 0.6 to 1.2 V, depending on the layer, so only the mean of many is a prediction. A state's shares are as the DFT code divides it among the atoms, and another division would give other shares.", "zero_of_the_shifts": "The blank only adds HfO₂ to HfO₂, which should shift nothing, yet its vacuum step lies 0.26 ± 0.05 V from that of the stack with no layer, for an unknown cause. So the zero of these shifts is unsure by about that much, and those from the blank were mostly more negative than the measured ones. This layer's mean shift is negative from the blank and positive from the stack with no layer, so the calculation doesn't show which way it moves a threshold.", "threshold_shift_of_all_cells_V": {"mean": -0.084, "standard_error": 0.078, "cells": 128, "mean_from_the_stack_with_no_layer": 0.18}, "r2SCAN": {"vacuum_step_hafnia_less_silica_eV": -1.88, "slab_gap_eV": 2.816, "highest_filled_state_shares": {"Si": 0.02, "O": 0.95, "Hf": 0.0, "Nb": 0.0, "Ge": 0.03}, "lowest_empty_state_shares": {"Si": 0.01, "O": 0.33, "Hf": 0.02, "Nb": 0.61, "Ge": 0.04}, "threshold_shift_V": -0.425, "largest_force_left_eV_per_angstrom": 0.104, "dopants": {"Ge": {"effective_coordination_number": 4.21, "oxygen_bond_angstrom": 1.784, "share_of_its_oxygens_on_Si": 0.3, "share_of_its_oxygens_on_Hf": 0.57}, "Nb": {"effective_coordination_number": 4.29, "oxygen_bond_angstrom": 1.902, "share_of_its_oxygens_on_Si": 0.33, "share_of_its_oxygens_on_Hf": 0.56}}, "Si_O_Si_bridges": 43, "oxygens_on_one_Si": 10, "O_O_bonds": 0}, "structure_from_the_learned_potentials": {"cell_angstrom": [10.5, 10.5, 29.0], "elements": "Si O Si Si Si O O Si O O Si O O O O O Si O Si O O O O Si O Si Si O O O O Si O O O Si Si Si O O O Si Si Si Si O Si O O O O O O Si O O Si O O O O O O O O O Si O O Si O O Hf Hf O O O O Hf O Hf O O O O O O O Hf O O O O Hf Hf O O O Hf Hf O O Hf Hf O O O Hf O O O O O O O Hf Hf O Hf O O O O O O O O Hf O Hf O Hf Hf O O Hf O Hf O Hf O Hf Hf O O Nb O O O O O Ge O Nb Ge Ge O O O Ge O Ge O Ge O O O O O", "tags": "0001010000011000011101010110001101000011101101101010110000110100111010112122212111221112112122221221222122112211222122111122111212112112212211111111111111111111111111111", "positions_angstrom": [[4.517, 4.554, 6.104], [3.075, 4.313, 6.798], [4.161, 9.939, 6.121], [5.85, 5.354, 11.13], [8.043, 7.101, 6.187], [4.209, 0.441, 10.139], [4.951, 3.144, 5.448], [3.866, 0.668, 8.602], [1.1, 3.578, 8.464], [8.564, 9.489, 8.553], [5.426, 1.963, 6.465], [9.255, 9.68, 11.163], [0.984, 10.246, 12.398], [9.339, 2.092, 8.192], [1.422, 2.11, 6.357], [8.844, 5.83, 5.59], [1.598, 0.598, 6.938], [10.383, 5.061, 12.245], [4.38, 0.799, 11.686], [6.782, 9.16, 10.548], [9.036, 8.365, 6.249], [4.448, 4.683, 11.701], [6.899, 2.22, 7.03], [7.018, 2.362, 11.245], [2.257, 0.732, 8.416], [2.99, 4.756, 12.315], [8.081, 10.057, 10.079], [7.51, 6.721, 7.684], [4.508, 1.939, 7.819], [8.569, 0.456, 6.296], [2.004, 3.948, 11.297], [0.451, 3.644, 11.66], [5.689, 4.797, 7.211], [1.968, 5.155, 17.36], [2.621, 10.382, 5.902], [6.006, 6.187, 7.983], [9.541, 4.578, 6.306], [8.461, 1.982, 6.811], [2.858, 4.152, 13.851], [5.905, 5.914, 9.564], [6.667, 3.847, 10.714], [9.264, 9.726, 7.085], [1.573, 1.134, 13.005], [9.461, 5.406, 15.154], [1.624, 3.633, 6.911], [0.063, 7.731, 12.476], [10.16, 9.318, 12.46], [5.227, 0.574, 5.65], [5.603, 1.793, 11.85], [0.638, 4.596, 6.047], [0.541, 2.352, 12.655], [5.017, 7.252, 7.262], [9.481, 9.524, 13.918], [0.677, 6.312, 12.885], [9.304, 4.631, 7.94], [4.519, 5.859, 5.113], [5.155, 7.275, 5.636], [0.322, 10.137, 7.13], [8.937, 4.124, 14.354], [4.729, 9.867, 12.518], [6.736, 7.377, 5.252], [7.185, 0.171, 19.934], [4.384, 8.617, 5.215], [4.37, 9.854, 7.761], [6.899, 5.628, 12.479], [9.958, 3.36, 10.418], [8.056, 2.826, 14.004], [8.979, 3.137, 5.789], [5.809, 6.198, 15.305], [10.008, 3.449, 8.824], [3.027, 1.374, 12.32], [1.883, 0.957, 14.577], [3.674, 2.973, 22.367], [1.878, 6.941, 19.612], [8.918, 1.562, 21.881], [3.676, 1.6, 23.841], [1.927, 4.091, 22.064], [8.967, 2.875, 18.353], [0.176, 2.976, 22.362], [7.094, 2.64, 20.213], [5.38, 1.171, 19.753], [1.537, 8.565, 18.208], [5.423, 1.562, 21.881], [3.672, 6.86, 23.812], [0.159, 10.258, 16.41], [7.995, 5.348, 19.43], [3.501, 0.196, 19.784], [1.929, 9.347, 22.053], [5.261, 6.863, 19.56], [2.489, 0.602, 17.398], [7.175, 4.421, 23.885], [0.134, 2.627, 20.28], [3.671, 4.418, 23.887], [0.178, 8.231, 22.333], [5.423, 5.569, 23.45], [8.923, 4.088, 22.07], [0.272, 5.634, 19.319], [3.681, 9.657, 23.871], [8.928, 0.306, 23.458], [9.109, 6.879, 19.743], [5.423, 4.088, 22.075], [0.177, 4.421, 23.88], [7.178, 8.227, 22.337], [3.672, 4.023, 18.607], [0.174, 6.86, 23.805], [5.42, 6.816, 21.859], [3.791, 2.717, 20.229], [7.127, 3.852, 18.606], [5.432, 9.345, 22.056], [1.927, 6.82, 21.854], [8.817, 0.125, 18.105], [6.259, 7.533, 17.717], [7.172, 1.603, 23.842], [0.179, 9.658, 23.871], [0.177, 1.602, 23.832], [8.954, 1.385, 19.735], [3.679, 8.228, 22.334], [7.172, 6.861, 23.813], [5.555, 10.025, 14.667], [3.335, 5.525, 19.86], [4.454, 8.916, 16.013], [7.254, 9.727, 15.973], [8.919, 6.817, 21.855], [7.181, 9.658, 23.876], [5.476, 5.076, 18.682], [6.442, 3.119, 14.284], [1.928, 2.988, 18.557], [1.926, 5.569, 23.443], [9.208, 8.212, 18.175], [7.172, 2.974, 22.368], [0.331, 0.202, 19.433], [7.275, 9.318, 18.32], [8.924, 5.568, 23.446], [3.676, 8.122, 20.14], [5.018, 1.185, 15.58], [5.43, 0.306, 23.46], [1.931, 1.564, 21.879], [0.176, 3.956, 18.037], [8.927, 9.346, 22.054], [1.93, 0.306, 23.457], [0.25, 7.983, 20.334], [1.901, 1.473, 19.813], [3.457, 9.455, 18.121], [6.439, 8.24, 13.516], [7.131, 7.94, 20.06], [5.516, 2.956, 15.925], [7.043, 3.686, 16.622], [2.25, 6.236, 12.519], [0.76, 2.8, 16.329], [8.749, 1.697, 14.996], [5.397, 10.123, 18.281], [4.935, 7.26, 16.452], [0.536, 5.886, 14.558], [2.4, 5.087, 15.527], [5.784, 8.508, 11.815], [10.433, 9.565, 18.054], [9.72, 5.158, 16.698], [7.028, 0.287, 13.628], [3.862, 7.27, 17.917], [8.341, 0.009, 14.765], [3.957, 3.996, 16.354], [1.269, 1.138, 16.202], [8.137, 2.492, 12.433], [6.885, 6.557, 13.951], [3.322, 6.571, 15.425], [5.035, 7.034, 11.516], [7.611, 1.141, 10.243], [5.312, 2.513, 18.131], [8.484, 6.626, 14.69]]}, "structure_after_r2SCAN": {"cell_angstrom": [10.5, 10.5, 29.0], "elements": "Si O Si Si Si O O Si O O Si O O O O O Si O Si O O O O Si O Si Si O O O O Si O O O Si Si Si O O O Si Si Si Si O Si O O O O O O Si O O Si O O O O O O O O O Si O O Si O O Hf Hf O O O O Hf O Hf O O O O O O O Hf O O O O Hf Hf O O O Hf Hf O O Hf Hf O O O Hf O O O O O O O Hf Hf O Hf O O O O O O O O Hf O Hf O Hf Hf O O Hf O Hf O Hf O Hf Hf O O Nb O O O O O Ge O Nb Ge Ge O O O Ge O Ge O Ge O O O O O", "tags": "0001010000011000011101010110001101000011101101101010110000110100111010112122212111221112112122221221222122112211222122111122111212112112212211111111111111111111111111111", "positions_angstrom": [[4.517, 4.554, 6.104], [3.075, 4.313, 6.798], [4.161, 9.939, 6.121], [5.917, 5.316, 11.066], [8.043, 7.101, 6.187], [4.271, 0.406, 10.107], [4.951, 3.144, 5.448], [3.866, 0.668, 8.602], [1.1, 3.578, 8.464], [8.564, 9.489, 8.553], [5.426, 1.963, 6.465], [9.294, 9.742, 11.1], [1.05, 10.368, 12.26], [9.339, 2.092, 8.192], [1.422, 2.11, 6.357], [8.844, 5.83, 5.59], [1.598, 0.598, 6.938], [10.453, 5.174, 12.077], [4.437, 0.855, 11.621], [6.805, 9.169, 10.512], [9.036, 8.365, 6.249], [4.52, 4.672, 11.646], [6.899, 2.22, 7.03], [7.081, 2.369, 11.156], [2.257, 0.732, 8.416], [3.043, 4.797, 12.199], [8.093, 10.069, 10.046], [7.51, 6.721, 7.684], [4.508, 1.939, 7.819], [8.569, 0.456, 6.296], [2.054, 4.007, 11.17], [0.508, 3.722, 11.576], [5.689, 4.797, 7.211], [2.044, 5.379, 17.193], [2.621, 10.382, 5.902], [6.006, 6.187, 7.983], [9.541, 4.578, 6.306], [8.461, 1.982, 6.811], [2.882, 4.189, 13.724], [5.913, 5.952, 9.557], [6.729, 3.848, 10.61], [9.264, 9.726, 7.085], [1.654, 1.24, 12.878], [9.513, 5.496, 14.995], [1.624, 3.633, 6.911], [0.19, 7.837, 12.334], [10.25, 9.409, 12.352], [5.227, 0.574, 5.65], [5.667, 1.832, 11.778], [0.638, 4.596, 6.047], [0.615, 2.466, 12.611], [5.017, 7.252, 7.262], [9.602, 9.587, 13.824], [0.758, 6.406, 12.73], [9.304, 4.631, 7.94], [4.519, 5.859, 5.113], [5.155, 7.275, 5.636], [0.322, 10.137, 7.13], [9.045, 4.203, 14.178], [4.76, 9.939, 12.469], [6.736, 7.377, 5.252], [7.255, 0.32, 19.627], [4.384, 8.617, 5.215], [4.37, 9.854, 7.761], [6.987, 5.68, 12.336], [9.962, 3.369, 10.406], [8.138, 2.914, 13.851], [8.979, 3.137, 5.789], [5.826, 6.233, 15.111], [10.008, 3.449, 8.824], [3.089, 1.498, 12.175], [2.033, 1.051, 14.43], [3.77, 3.153, 22.008], [1.974, 7.057, 19.239], [9.014, 1.742, 21.523], [3.772, 1.78, 23.483], [2.023, 4.271, 21.706], [9.033, 2.967, 17.994], [0.272, 3.156, 22.004], [7.182, 2.797, 19.869], [5.483, 1.338, 19.419], [1.626, 8.711, 17.872], [5.519, 1.742, 21.522], [3.768, 7.04, 23.454], [0.248, 10.448, 16.172], [8.123, 5.473, 19.128], [3.626, 0.35, 19.531], [2.025, 9.527, 21.694], [5.343, 6.995, 19.262], [2.535, 0.786, 17.27], [7.271, 4.601, 23.527], [0.216, 2.83, 19.883], [3.767, 4.598, 23.529], [0.274, 8.411, 21.975], [5.519, 5.749, 23.092], [9.019, 4.268, 21.712], [0.363, 5.77, 19.093], [3.777, 9.837, 23.513], [9.024, 0.486, 23.1], [9.205, 7.033, 19.406], [5.519, 4.268, 21.717], [0.273, 4.601, 23.521], [7.274, 8.407, 21.979], [3.778, 4.211, 18.334], [0.27, 7.04, 23.446], [5.516, 6.996, 21.5], [3.921, 2.876, 19.889], [7.251, 4.012, 18.261], [5.528, 9.525, 21.698], [2.023, 7.0, 21.496], [8.901, 0.226, 17.835], [6.267, 7.691, 17.426], [7.268, 1.783, 23.484], [0.275, 9.838, 23.513], [0.273, 1.782, 23.474], [9.022, 1.518, 19.401], [3.775, 8.408, 21.976], [7.268, 7.041, 23.455], [5.645, 10.156, 14.506], [3.479, 5.704, 19.609], [4.478, 9.025, 15.763], [7.336, 9.839, 15.802], [9.015, 6.997, 21.497], [7.277, 9.838, 23.518], [5.591, 5.224, 18.389], [6.522, 3.223, 14.042], [2.057, 3.166, 18.276], [2.022, 5.749, 23.085], [9.299, 8.323, 17.815], [7.268, 3.154, 22.01], [0.412, 0.356, 19.146], [7.337, 9.454, 18.012], [9.02, 5.748, 23.087], [3.768, 8.316, 19.791], [5.09, 1.348, 15.325], [5.526, 0.486, 23.102], [2.027, 1.744, 21.521], [0.26, 4.067, 17.883], [9.023, 9.526, 21.695], [2.026, 0.486, 23.099], [0.351, 8.155, 19.963], [2.02, 1.593, 19.449], [3.565, 9.577, 17.887], [6.511, 8.302, 13.407], [7.237, 8.089, 19.728], [5.559, 3.132, 15.673], [7.106, 3.923, 16.288], [2.332, 6.286, 12.397], [0.881, 2.993, 16.093], [8.793, 1.79, 14.865], [5.475, 10.313, 17.95], [4.93, 7.354, 16.175], [0.573, 5.984, 14.391], [2.405, 5.2, 15.34], [5.772, 8.536, 11.748], [10.524, 9.68, 17.779], [9.78, 5.283, 16.539], [7.149, 0.32, 13.44], [3.887, 7.363, 17.654], [8.442, 0.097, 14.604], [3.989, 4.159, 16.13], [1.362, 1.315, 16.011], [8.24, 2.516, 12.298], [6.935, 6.618, 13.797], [3.352, 6.672, 15.166], [4.994, 7.074, 11.511], [7.625, 1.148, 10.158], [5.439, 2.673, 17.778], [8.525, 6.699, 14.536]]}, "run_times": ["melt and quench of 2 cells with the learned potential PET-MAD, 64 runs (169 atoms): 3,325 to 6,371 s each on 4 vCPUs (AMD EPYC, Intel Xeon).", "r²SCAN relaxation, 128 runs (169 atoms): 109 to 1,990 s each on 16 vCPUs (AMD EPYC, Intel Xeon).", "HSE06 single point, 4 runs (169 atoms): 419 to 728 s each on 16 vCPUs (AMD EPYC, Intel Xeon)."]}